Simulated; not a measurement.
{"formula": "C3H7NO2", "space_group": "P2_12_12_1", "property": "spin–orbit splittings at the band edges", "method": {"name": "r²SCAN with spin–orbit coupling", "program": "dft", "known_error": "In our tests on 11 semiconductors with no atom heavier than tellurium, r²SCAN's split-off energies were typically 5% under the measured ones (in Carrier and Wei, arXiv:cond-mat/0403409), while its gaps are usually too narrow, and its spin splittings have had only one test against measurement (Sakano et al., arXiv:1205.3005)."}, "notes": ["The bands, and so the gap, were made self-consistent with spin–orbit coupling, with no atom moved.", "Coordinates of k are in the reciprocal axes of the conventional cell.", "The remaining notes are on the crystal's structure and ground state.", "In a crystal of molecules, the gap in r²SCAN+rVV10 was typically 35 to 45% narrower than by G₀W₀ in our tests."], "caution": "The crystal's structure or ground state is in some doubt; see the notes after the results.", "values": {"r²SCAN_gap_without_the_coupling_eV": 5.69, "r²SCAN_gap_with_the_coupling_eV": 5.69, "valence_top_at": "near k = (0, 0, 0.17)", "conduction_bottom_at": "Γ", "valence_spin_splitting_meV": 0, "conduction_spin_splitting_meV": 0, "conduction_spin_splitting_coefficient_α_eV_Å": "under 0.05"}, "structure": {"cell": {"a": 6.135, "b": 7.872, "c": 8.65}, "sites": [["C", "4a", 0.0425, 0.096, 0.0967], ["C", "4a", 0.2341, 0.4677, 0.5746], ["C", "4a", 0.1912, 0.0553, 0.2327], ["H", "4a", 0.0766, 0.3481, 0.396], ["H", "4a", 0.0943, 0.6736, 0.3645], ["H", "4a", 0.0849, 0.889, 0.9497], ["H", "4a", 0.1319, 0.1675, 0.0091], ["H", "4a", 0.1997, 0.5682, 0.6579], ["H", "4a", 0.27, 0.3487, 0.6333], ["H", "4a", 0.1298, 0.4963, 0.0004], ["O", "4a", 0.2414, 0.1814, 0.3173], ["O", "4a", 0.2527, 0.9063, 0.2515], ["N", "4a", 0.0385, 0.4395, 0.4781]], "relaxed_in": "r²SCAN+rVV10", "starting_structure": "a measured one, of the deuterated compound, from the Crystallography Open Database"}, "ground_state": {"method": "r²SCAN+rVV10", "program": "dft", "energy_above_hull_meV_per_atom": 116, "magnetic_order": "none"}, "notes_on_the_results": {"notes": ["Without the coupling, neither edge is a threefold level that lies clear of the other bands, so no split-off energy is given.", "Spins at the valence edge: the band's two branches lie within 1 meV of each other. The edge lies 0.121 Å⁻¹ from Γ, where time reversal makes them meet, and 3.4 meV higher than the band there. That is more than the splitting, so the edge has been moved by something else, and no linear coefficient describes it.", "Spins at the conduction edge: the band's two branches lie within 1 meV of each other. Near Γ they have no splitting that is linear in k, or one with a coefficient under 0.05 eV Å.", "The remaining notes are on the crystal's structure and ground state.", "The crystal's relaxation moved far from the starting structure.", "Its volume ends 10% smaller and its cell's a ends 10% shorter than in the measured structure from which it began. The calculation leaves out thermal and zero-point expansion.", "Another structure of this formula, a measured one (COD 4501605) in space group Pna2_1, made of separate C₃H₇O₂N molecules whose atoms are bonded differently, lies 41 meV per atom below the crystal."]}, "run_times": {"this_property": ["r²SCAN single point (52 atoms, 24 k-points): 25 s on 4 vCPUs (Intel Xeon).", "r²SCAN single point (52 atoms, 96 k-points): 10 s on 16 vCPUs (AMD EPYC).", "r²SCAN single point with band energies, 2 runs (52 atoms, 24 k-points): 8 s (bands at 4 k-points) and 23 s (bands at 58 k-points) on 16 vCPUs.", "r²SCAN+SOC single point with band energies (52 atoms, 24 k-points, with a search for the band edges over many further k-points): 4.4 min on 16 vCPUs (Intel Xeon).", "Together these used 83 vCPU-minutes."]}}